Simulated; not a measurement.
{"step": "TiCpCl2* + AlH3Cl* → TiHCpCl2* + AlH2Cl*", "abbreviations": {"Cp": "cyclopentadienyl, C5H5"}, "face": "γ-TiAl(110)", "about": "Part of a network of reactions for the thermal atomic layer deposition of TiAl on itself. The slab was cut from the crystal at rev-vdW-DF2's lattice (a = 2.808, c = 4.064 Å), and is 8.4 Å thick, with its lowest 57% of atoms held and Al outermost. Its indices are those of the usual four-atom cell, whose a is √2 times that one. In rev-vdW-DF2 it had the lowest surface energy, by only 1 to 3%, of 8 endings of 5 low-index faces that aren't polar, each in its smallest cell, at chemical potentials midway between those of the film's equilibria with its two neighbouring solids. In rev-vdW-DF2's tests of this slab with Cl, CO and an adatom, a finer k-mesh than the energies' moved an energy of adsorption by up to 0.02 eV (1.3%), a wider cell (where the site was the same) by 0.02 eV (1.4%), and more held layers by 0.09 eV (6.0%), where the percentages are of those energies' mean size. The film is taken to be this form of the crystal, though it may grow in another, or be amorphous. The clean slab has no moment in rev-vdW-DF2, but r²SCAN+rVV10 has a magnetic state that is 5 meV an atom lower, which isn't used.", "method": "Plane-wave PAW DFT in our DFT code. rev-vdW-DF2 made the structures and vibrations, from starts that learned potentials proposed, and r²SCAN+rVV10, optB88-vdW and RPBE are single points on those structures. optB88-vdW is close kin to rev-vdW-DF2, so their agreement shows little, and RPBE has no dispersion, so it binds large fragments too weakly. A star marks what is adsorbed. Each fragment is alone in its cell on a clean face, where a film that grows is crowded and rough. Energies are electronic, with no zero-point energy unless they say so. The slab is Al64Ti48, with its lowest 64 atoms held, in a cell of 1.83 nm² by 27.5 Å, with a dipole correction. Its k-mesh is 2×2 shifted for structures and 2×2 shifted for energies, which are extrapolated from a Gaussian smearing of 0.2 eV. Each energy had a search for lower electronic states. rev-vdW-DF2's also tested for a magnet, and the other methods have spin only where it found one. Wavenumbers are with the slab held still, so by the reduced mass the stretch of a bond to one of its atoms is too low, by up to about half where that atom is much the lighter. Reactants and products are each at their lowest found, and apart, from runs that aren't among those timed here. Atoms count as bonded within 1.22 times the sum of their covalent radii plus 0.1 Å, and hollows of different stacking aren't told apart.", "search": "The learned potential PET-MAD began 18 scans and 40 guesses with the bonds half made, and refined the lowest, which it also tried at 24 other places. Another learned potential climbed from 32 copies of the lowest tops. DFT tried 2 of the lowest paths, and a lower one may exist. Moves between sites and conformers are taken to be faster than the step. One calculator jumped between all these structures, which is the likely cause of any warning on its trajectory's energy.", "known_errors": ["Against 15 barriers of small molecules on Ru, Rh, Ir and NiAl, derived from measurements (three are those of functionals that match molecular beams, one of them RPBE), the mean absolute error was 0.41 eV (46% of the mean size) in rev-vdW-DF2, 0.50 (55%) in r²SCAN+rVV10, 0.35 (39%) in optB88-vdW and 0.16 (18%) in RPBE. On average rev-vdW-DF2 put the 7 from the gas 0.56 eV (77%) too low, the 5 splittings on the surface 0.29 eV (31%) too low and the 3 recombinations 0.28 eV (22%) too high. In rev-vdW-DF2, 29 differences between them of over 0.2 eV (0.87 on average) were 58% off, and 86% had the right sign. So rev-vdW-DF2 missed our pass mark (0.2 eV and 25%, with differences under 50% off and 85% right in sign). RPBE met it. Trends between faces are barely tested. No measured case had a halogen, a precursor or a large ligand, or was on Mo or a silicide.", "In all 26 whole reactions that were checked against tabulated enthalpies (of metal halides, carbonyls and RuO₄), all four methods put the way from the gaseous precursor to the film too far uphill, by a mean 1.6 to 1.9 eV a molecule (47% to 57% of the mean size). Their spread doesn't show this error, and how it's shared among the steps is unknown.", "A random 162 steps were searched again on PET-MAD alone, about three times as hard and from another seed. In rev-vdW-DF2 its top was over 0.1 eV lower (about 14% of a typical barrier) in 24, and that much higher in 11. Only 10 of the lower ones were converged saddles that lead to the products, and those were at most 0.5 eV lower.", "As a test of the program alone, VASP made r²SCAN+rVV10 single points on the same structures for 1099 steps of smaller fragments without spin. Its barriers differed from our DFT code's by a mean 0.004 eV (0.6% of their mean size), and by at most 0.03."], "outcome": "The top is a saddle that was converged on DFT's forces, with a negative curvature along its mode. DFT relaxations from its two sides gave the structures before and after it. Those could stop at 0.05 eV/Å, so either may be a shelf and no true minimum.", "top_above_the_reactants_eV": {"rev-vdW-DF2": 0.36, "r²SCAN+rVV10": 0.37, "optB88-vdW": 0.38, "RPBE": 0.66, "range": "0.30 eV, 68% of their mean size (0.02 eV without RPBE)"}, "reaction_energy_eV": {"rev-vdW-DF2": -0.04, "r²SCAN+rVV10": -0.06, "optB88-vdW": -0.01, "RPBE": 0.05, "range": "0.11 eV, of values near zero (0.05 eV without RPBE)", "signs": "differ, but only by RPBE's"}, "rates": {"about": "By transition-state theory, at kT/h over the highest in free energy of the top and the two sides, with no tunnelling, diffusion or count of equivalent paths. Where two fragments meet, a constant is per site, and is to be multiplied by both coverages. The adsorbate's atoms vibrate harmonically on a rigid slab, with imaginary modes and those under 50 cm⁻¹ raised to that, which understates the entropy of what is loosely bound.", "°C": [200, 300, 400], "forward": {"rev-vdW-DF2_zero_point_change_to_the_top_eV": -0.05, "rev-vdW-DF2_prefactor_over_the_top_at_300_°C_per_s": "2.4e+12", "log10_rate_constant_per_s": {"rev-vdW-DF2": [9.0, 9.7, 10.1], "r²SCAN+rVV10": [8.9, 9.5, 10.0], "optB88-vdW": [8.7, 9.4, 9.9], "RPBE": [5.8, 7.0, 7.9], "range": [3.2, 2.7, 2.2], "range_without_RPBE": [0.3, 0.3, 0.2]}}, "backward": {"rev-vdW-DF2_zero_point_change_to_the_top_eV": -0.05, "rev-vdW-DF2_prefactor_over_the_top_at_300_°C_per_s": "2.0e+12", "log10_rate_constant_per_s": {"rev-vdW-DF2": [8.6, 9.3, 9.8], "r²SCAN+rVV10": [8.2, 9.0, 9.5], "optB88-vdW": [8.6, 9.3, 9.8], "RPBE": [6.3, 7.4, 8.2], "range": [2.3, 1.9, 1.6], "range_without_RPBE": [0.4, 0.3, 0.3]}}}, "in_rev-vdW-DF2": {"apart": {"TiCpCl2*": "Ti to 4 Al and 1 Ti; Cl to 1 Al (×2)", "AlH3Cl*": "Al to 4 Al and 1 Ti; H to 2 Ti; H to 1 Al (×2)", "AlH2Cl*": "Al to 4 Al and 1 Ti; H to 1 Al and 2 Ti; H to 1 Al", "TiHCpCl2*": "Ti to 4 Al and 1 Ti; Cl to 1 Al (×2); H to 1 Al and 2 Ti"}, "along_the_path": {"before": {"eV_against_the_top_on_the_structures_mesh": -0.09, "parting_Al14–H18_Å": 1.78, "forming_Ti1–H18_Å": 3.16, "bonded": "Ti to 4 Al and 1 Ti; Cl to 1 Al (×3); Al to 4 Al and 1 Ti; H to 1 Al and 2 Ti; H to 1 Al"}, "top": {"eV_against_the_top_on_the_structures_mesh": 0.0, "parting_Al14–H18_Å": 2.06, "forming_Ti1–H18_Å": 2.49, "bonded": "Ti to 4 Al and 1 Ti; Cl to 1 Al (×3); Al to 3 Al and 1 Ti; H to 1 Al and 2 Ti; H to 1 Al"}, "after": {"eV_against_the_top_on_the_structures_mesh": -0.3, "parting_Al14–H18_Å": 3.14, "forming_Ti1–H18_Å": 1.82, "bonded": "Ti to 4 Al and 1 Ti; Cl to 1 Al (×3); Al to 3 Al and 1 Ti; H to 1 Al and 2 Ti; H to 1 Al"}}, "at_the_top": {"bonds_to_the_slab_Å": {"Ti1–Al(s)": [2.9, 2.96, 3.11, 3.14], "Ti1–Ti(s)": [3.07], "Cl12–Al(s)": [2.3], "Cl13–Al(s)": [2.33], "Al14–Al(s)": [2.7, 2.79, 3.15], "Al14–Ti(s)": [2.74], "Cl15–Al(s)": [2.54], "H17–Al(s)": [1.86], "H17–Ti(s)": [1.89, 1.91], "H18–Al(s)": [1.7]}, "own_bonds_Å": {"Ti1–C2": 2.36, "Ti1–C4": 2.37, "C2–C4": 1.42, "Ti1–C6": 2.41, "C4–C6": 1.42, "Ti1–C8": 2.46, "C6–C8": 1.41, "Ti1–C10": 2.41, "C2–C10": 1.43, "C8–C10": 1.42, "Ti1–Cl12": 2.56, "Ti1–Cl13": 2.5, "Al14–Cl15": 2.28, "Al14–H16": 1.6}, "bader_charge_e": -2.49, "bader_charges_e": {"Ti1": 1.37, "C2": -0.16, "C4": -0.12, "C6": -0.12, "C8": -0.09, "C10": -0.23, "Cl12": -0.8, "Cl13": -0.78, "Al14": 1.33, "Cl15": -0.87}, "work_function_eV": {"clean": 4.27, "with_it": 4.29}, "d_band_centre_of_the_bonded_atoms_when_clean_eV": 1.13, "largest_move_of_a_slab_atom_Å": 0.21, "wavenumbers_cm-1": "380i 54 67 75 78 98 99 113 130 140 147 155 175 193 215 243 249 254 290 308 345 346 503 537 580 587 705 755 787 804 808 825 834 883 910 997 1010 1036 1051 1058 1122 1221 1244 1357 1363 1423 1425 1501 1805 3076 3138 3142 3161 3169", "structure_Å": "Ti1 0.00 0.00 1.83; C2 1.58 -1.50 2.74; H3 2.45 -1.79 2.16; C4 1.49 -0.39 3.63; H5 2.27 0.33 3.83; C6 0.19 -0.39 4.20; H7 -0.21 0.36 4.89; C8 -0.52 -1.51 3.70; H9 -1.53 -1.79 3.95; C10 0.32 -2.19 2.78; H11 0.12 -3.17 2.36; Cl12 -2.51 0.09 2.29; Cl13 -0.14 2.41 2.47; Al14 4.21 1.63 1.50; Cl15 4.81 -0.33 2.50; H16 4.12 2.76 2.63; H17 3.50 2.97 -0.04; H18 2.24 1.08 1.69; Ti(s) -0.20 0.14 -1.24; Al(s) -0.14 2.62 0.15; Al(s) -0.30 -2.34 0.03; Al(s) 2.08 0.90 0.01; Al(s) -2.55 -0.67 0.12; Ti(s) 4.44 1.84 -1.23; Al(s) 4.40 -0.74 0.03; Al(s) 6.78 2.69 0.00; Ti(s) 2.20 3.49 -1.34; Al(s) 4.60 4.46 0.04"}}, "notes": ["Whatever has over nine atoms other than H is in a wider cell than the rest. Each energy is taken against its own cell's clean slab.", "Past the top further bonds part, to give TiHCpCl2* + AlHCl* + H*, so the path doesn't end at the equation's products, and any backward rate follows only from detailed balance."], "doubts": ["Some of these results are doubtful; see the notes after them."], "notes_on_the_results": {"doubts": ["TiCpCl2* has a moment, but r²SCAN+rVV10 would make the whole slab a magnet. So that method ran without spin, and its energy includes rev-vdW-DF2's change with spin, of -0.02 eV.", "TiCpCl2* has a moment in RPBE that differs from rev-vdW-DF2's by over 2 μB, so that energy may include the slab's own magnetism.", "AlH3Cl* is 0.11 eV higher in rev-vdW-DF2 in the lowest pose found with no bond past the usual limit.", "AlH2Cl* is 0.14 eV higher in rev-vdW-DF2 in the lowest pose found with no bond past the usual limit.", "TiHCpCl2* has a moment, but r²SCAN+rVV10 would make the whole slab a magnet. So that method ran without spin, and its energy includes rev-vdW-DF2's change with spin, of -0.06 eV.", "TiHCpCl2* has a moment in RPBE that differs from rev-vdW-DF2's by over 2 μB, so that energy may include the slab's own magnetism."]}, "run_times": ["a search for a fragment's poses with the learned potential PET-MAD (125 atoms): 1,309 s on 16 vCPUs (AMD EPYC).", "a search for a step's saddles with the learned potential PET-MAD (130 atoms): 6,090 s on 16 vCPUs (Intel Xeon).", "rev-vdW-DF2 search for a saddle and its ends in our DFT code, with the learned potential PET-MAD choosing the steps, 4 runs (130 atoms): 451 to 2,055 s each on 16 vCPUs (AMD EPYC, Intel Xeon).", "rev-vdW-DF2 relaxation of a slab in our DFT code (112 atoms): 58 s on 16 vCPUs (AMD EPYC).", "rev-vdW-DF2 single point on a slab in our DFT code, with a search for lower electronic states, 3 runs (112 to 130 atoms): 32 to 1,236 s each on 16 vCPUs (AMD EPYC, Intel Xeon).", "r²SCAN+rVV10 single point on a slab in our DFT code, with a search for lower electronic states, 2 runs (112 to 130 atoms): 96 to 229 s each on 16 vCPUs (AMD EPYC, Intel Xeon).", "optB88-vdW single point on a slab in our DFT code, with a search for lower electronic states, 2 runs (112 to 130 atoms): 53 to 76 s each on 16 vCPUs (AMD EPYC, Intel Xeon).", "RPBE single point on a slab in our DFT code, with a search for lower electronic states, 2 runs (112 to 130 atoms): 35 to 57 s each on 16 vCPUs (AMD EPYC).", "searches for saddles and their ends with a learned potential, and not DFT (130 atoms): 26 s on one shared H100.", "rev-vdW-DF2 force constants of an adsorbate by finite differences in our DFT code, 3 runs (130 atoms): 857 to 2,273 s each on 16 vCPUs (AMD EPYC, Intel Xeon)."]}